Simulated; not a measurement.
{"formula": "Cs2BiGaBr6", "space_group": "I4/m", "property": "electric field gradients and quadrupole couplings", "method": {"name": "r²SCAN+rVV10", "program": "dft", "known_error": "In our tests on 74 crystals, 83 quadrupole couplings of various elements lay typically 10% from the measured ones, and within 25% four times in five, though small ones can be far off."}, "notes": ["The gradients are for atoms at rest. Vzz is the tensor's principal value of largest size. A coupling is the size of eQVzz/h, for the isotope's tabulated quadrupole moment Q (Stone, IAEA, INDC(NDS)-0833, 2021, and for Bi arXiv:2503.19488). A site's number counts its element's sites in the structure's order. The gradients are calculated with harder PAW data than usual, which can change the gradients at elements other than Bi by about a tenth.", "Spin–orbit coupling is left out, which can move the gradients at and beside Bi. In our tests it moved some heavy elements' by next to nothing, and Bi's in Bi₂Se₃ by over half.", "The remaining notes are on the crystal's structure and ground state.", "The ground state's two gaps alone don't show whether spin–orbit coupling has inverted the bands.", "Without spin–orbit coupling, the gap in r²SCAN+rVV10 of a compound of Pb, Bi or Po can be far wider than the real one, as it is in PbTe and Bi₂Te₃.", "With spin–orbit coupling a gap in r²SCAN+rVV10 is usually too narrow, unless the bands are inverted, so it needn't be nearer the real one than the gap without."], "structure": {"cell": {"a": 8.038, "c": 11.497}, "sites": [["Cs", "4d", 0, 0.5, 0.25], ["Bi", "2a", 0, 0, 0], ["Ga", "2b", 0, 0, 0.5], ["Br", "4e", 0, 0, 0.2485], ["Br", "8h", 0.2168, 0.2808, 0]], "relaxed_in": "r²SCAN+rVV10", "starting_structure": "a calculated one from the Open Quantum Materials Database"}, "values": {"sites": {"Cs": {"Vzz_1e21_V_per_m2": -1.47, "asymmetry": 0.0, "isotope": "133Cs", "quadrupole_coupling_size_MHz": 0.122, "highest_NQR_line_MHz": 0.026}, "Bi": {"Vzz_1e21_V_per_m2": -0.39, "asymmetry": 0.0, "Vzz_axis": "along c (towards a neighbouring Br)", "isotope": "209Bi", "quadrupole_coupling_size_MHz": 3.98, "highest_NQR_line_MHz": 0.663}, "Ga": {"Vzz_1e21_V_per_m2": 0.21, "asymmetry": 0.0, "isotope": "69Ga", "quadrupole_coupling_size_MHz": 0.868, "highest_NQR_line_MHz": 0.434}, "Br1": {"Vzz_1e21_V_per_m2": 25.7, "asymmetry": 0.0, "isotope": "79Br", "quadrupole_coupling_size_MHz": 192, "highest_NQR_line_MHz": 95.8}, "Br2": {"Vzz_1e21_V_per_m2": 25.5, "asymmetry": 0.01, "isotope": "79Br", "quadrupole_coupling_size_MHz": 190, "highest_NQR_line_MHz": 95.1}}}, "ground_state": {"method": "r²SCAN+rVV10", "program": "dft", "energy_above_hull_meV_per_atom": 81, "magnetic_order": "none"}, "notes_on_the_results": {"notes": ["By Löwdin's projections, Bi's p orbital along the axis of Vzz holds 0.70 electrons, and the two across it 0.70 each on average. These counts move charge from anions to cations, so they compare only between sites with like neighbours, and to about 0.03 electron. In our tests an imbalance of under 0.2 electron followed the gradient poorly."]}, "run_times": {"this_property": ["r²SCAN+rVV10 single point with electric field gradients (10 atoms, 5×5×5 k-mesh, 800 eV cutoff): 2.3 min on 4 vCPUs (Intel Xeon).", "r²SCAN+rVV10 single point (10 atoms, 5×5×5 k-mesh): 25 s on 4 vCPUs (Intel Xeon).", "Together these used 11 vCPU-minutes."]}}